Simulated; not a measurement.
{"formula": "SrIrIn2Ga2", "space_group": "Pmma", "property": "relaxed structure and formation energy", "method": {"name": "r²SCAN", "program": "dft", "known_error": "On alloys and other crystals with few anions or none in our tests, it missed measured formation enthalpies by 0.05 eV per atom and volumes by 1.5% on average. Its competing phases and elements may have used any of our builds. Put on one zero, their energies agreed within 0.13 meV per atom in nine of ten, but about one magnetic run in fifty ended in another state."}, "notes": ["A learned potential took the relaxation's first steps, and DFT finished it. No distortion of lower symmetry was looked for, except any that an order of spins or orbitals brings, so the crystal may be unstable against one.", "The values with spin–orbit coupling rest on a further run, with no atom moved. All the others leave it out.", "The hull is built from a list of measured and predicted phases of these elements, in the same method. Most of those were relaxed by a learned potential and then loosely by DFT, which in a few left the potential's cell as it was.", "In our tests the cohesive energies of 22 transition metals missed by 0.4 eV per atom on average, and a compound carries its elements' errors in proportion.", "The states at the Fermi level are averaged over about 0.1 eV.", "A label such as Ga1 counts that element's sites, in the structure's order.", "The formation energy is relative to fcc Sr (ferromagnetic in r²SCAN, unlike the real metal; the moments lower that metal by about 8 meV per Sr atom), fcc Ir, tetragonal In and α-Ga.", "Our list of phases has no other structure of this formula, so none was compared."], "structure": {"cell": {"a": 8.357, "b": 4.229, "c": 7.359}, "sites": [["Sr", "2e", 0.25, 0, 0.3843], ["Ir", "2e", 0.25, 0, 0.8411], ["In", "4j", 0.0599, 0.5, 0.703], ["Ga", "2a", 0, 0, 0], ["Ga", "2f", 0.25, 0.5, 0.0594]], "relaxed_in": "r²SCAN", "before_relaxation": {"source": "a calculated one from the Open Quantum Materials Database", "space_group": "Pmma", "cell": {"a": 8.417, "b": 4.262, "c": 7.411}, "sites": [["Sr", "2e", 0.25, 0, 0.3817], ["Ir", "2e", 0.25, 0, 0.8386], ["In", "4j", 0.0598, 0.5, 0.7001], ["Ga", "2a", 0, 0, 0], ["Ga", "2f", 0.25, 0.5, 0.0579]]}}, "values": {"formation_energy_eV_per_atom": -0.552, "energy_above_hull_meV_per_atom": 8, "cohesive_energy_eV_per_atom": 3.78, "band_gap_eV": 0.0, "states_at_fermi_level_per_eV_per_atom": 0.23, "unenhanced_sommerfeld_coefficient_mJ_per_K2_per_mol_of_atoms": 0.54, "density_g_per_cm3": 8.29, "volume_Å3_per_atom": 21.68, "magnetic_order": "none", "formation_energy_with_spin_orbit_eV_per_atom": -0.548, "band_gap_with_spin_orbit_eV": 0.0, "states_at_fermi_level_with_spin_orbit_per_eV_per_atom": 0.24, "dimensions_of_bonding": 3, "is_polar": false, "nearest_neighbours_Å": {"Ir–Ga": 2.39, "Ir–In": 2.83, "Sr–Ga": 3.19}, "neighbours": {"Sr": "4 Ga (2 at 3.19 and 2 at 3.52 Å), 1 Ir at 3.36 Å and 8 In (4 at 3.40 and 4 at 3.53 Å)", "Ir": "4 Ga (2 at 2.39 and 2 at 2.66 Å), 4 In at 2.83 Å and 1 Sr at 3.36 Å", "In": "2 Ir at 2.83 Å, 4 Ga (1 at 3.07, 2 at 3.08 and 1 at 3.13 Å), 2 In at 3.15 and 3.18 Å and 4 Sr (2 at 3.40 and 2 at 3.53 Å)", "Ga1": "2 Ir at 2.39 Å (180° apart), 4 Ga at 3.00 Å, 4 In at 3.08 Å and 2 Sr at 3.52 Å [distorted cuboctahedron]", "Ga2": "2 Ir at 2.66 Å (106° apart), 4 Ga at 3.00 Å, 4 In (2 at 3.07 and 2 at 3.13 Å) and 2 Sr at 3.19 Å [distorted cuboctahedron]"}, "lowest_mixture_of_other_formulas": [{"formula": "SrIn2", "space_group": "P6_3/mmc", "share_of_atoms": 0.5, "formation_energy_eV_per_atom": -0.621, "structure_is_from": "the Materials Project"}, {"formula": "IrGa2", "space_group": "Cmcm", "share_of_atoms": 0.5, "formation_energy_eV_per_atom": -0.499, "structure_is_from": "the Materials Project"}], "energy_above_that_mixture_meV_per_atom": 8}, "notes_on_the_results": {"notes": ["No moments survive from a start with parallel spins."]}, "run_times": {"relaxation_and_ground_state": ["The learned potential PET-MAD, first guess at the structure, which DFT may not use (12 atoms): 15 s on 4 vCPUs (AMD EPYC).", "r²SCAN single point, 3 runs (12 atoms): from 15 s (144 k-points, light settings) to 25 s (144 k-points, spin-polarised, light settings) on 4 vCPUs (AMD EPYC), summing to 57 s.", "r²SCAN single point (12 atoms, 360 k-points): 12 s on 16 vCPUs (AMD EPYC).", "r²SCAN relaxation (12 atoms, 160 k-points, 6 steps): 15 s on 16 vCPUs (AMD EPYC).", "r²SCAN single point with band energies (12 atoms, 168 k-points, bands at 170 k-points): 14 s on 16 vCPUs (AMD EPYC).", "r²SCAN single point with density of states (12 atoms, 72 k-points, 576-point k-mesh for the density of states): 14 s on 16 vCPUs (AMD EPYC).", "r²SCAN+SOC single point with density of states (12 atoms, 72 k-points, 576-point k-mesh for the density of states): 35 s on 16 vCPUs (AMD EPYC).", "Together these used 29 vCPU-minutes."]}}